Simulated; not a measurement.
{"material": "amorphous Al₀.₇Ga₀.₃O₁.₅ on 4H-SiC", "family": "amorphous insulators on GaN and silicon carbide", "design": {"channel": "4H-SiC", "host": "Al", "guest": "Ga", "share": 0.3, "nitrogen": 0}, "what": "one cell of amorphous Al₀.₇Ga₀.₃O₁.₅", "formula": "Al35Ga15O75", "method": "Quenched from the melt with the learned potential PET-MAD, which also gave the vibrations, and relaxed with its cell in r²SCAN (our DFT code). The gap with vibrations is from one snapshot, so its difference from the gap at rest is noisy. A gap is at Γ. It passes over one filled level for every 20 anions, and up to as many empty ones that are spread over fewer than ten atoms. Our DFT code is version 0.2.0, and VASP is version 6.6.1, in our patched build r10. PET-MAD gives forces in two ways, as the gradient of its energy and by a quicker direct prediction, which needn't agree with it. This cell was quenched with the gradient, and the glasses in the method's own check against measurements with the direct forces. The optical permittivity is from r²SCAN in VASP.", "check_against_measurements": {"summary": "Barriers for holes were compared with 18 photoemission values from three groups, mostly of simple oxides on GaN. A change of insulator within one group's values was 0.63 eV off, against 1.03 eV for predicting no change, but among the metal oxides alone it was hardly better than predicting no change. Barriers for electrons failed the same check (1.6 eV off, no better than no change), and oxynitrides, the interface's own dipole and the other properties are unchecked.", "properties": {"barrier for holes": {"bar": "missed, with an error in a change of 0.63 eV, where 0.5 was allowed and predicting no change gives 1.03", "least_change_taken_as_resolved": "0.65 eV"}}, "failed": {"barrier for electrons": "an error in a change of 1.63 eV, against a bar of 0.50 and 1.60 for predicting no change"}}, "known_limit": "Against 12 measured cases on GaN and SiC, ten of this method's conduction edges were within about 0.8 eV, as often high as low. MgO's was about 3 eV too low, and that of an oxide of Al and Ti 1.5 eV too high. So a change in the barrier for electrons between insulators was no better than predicting none.", "caveats": ["By our own rule, a cell is partly crystallised if its cations' strongest Bragg peak is over half a perfect crystal's. Glassy ones have 0.15 to 0.4 of it, and some lie between.", "The hybrid's gaps of these glasses can miss those of real films by about 2 eV either way. Silica's is 9.9 eV against a measured 8.9 (Afanas'ev and Stesmans, 2000), and MgO's barriers on GaN are 2.3 eV for holes and 0.1 for electrons, against a measured 1.2 and 2.8 (Supardan and colleagues, 2019)."], "quench_ps": 14.4, "partly_crystallised": false, "density_g_cm3": 3.594, "optical_permittivity_zz": 2.854, "gap_ev": {"r2scan": 3.679, "hse06": 4.815, "dielectric_dependent_pbe0": 6.578, "dielectric_dependent_pbe0_with_vibrations": 6.339}, "cations": {"Al": {"anions_around": 4.514, "median_bond_angstrom": 1.806}, "Ga": {"anions_around": 4.4, "median_bond_angstrom": 1.879}}, "largest_force_left_ev_angstrom": 0.036, "structure_from_learned_potential": {"lattice_angstrom": [[11.382, 0.0, 0.0], [0.0, 11.382, 0.0], [0.0, 0.0, 11.382]], "sites_fractional": [["O", 0.508, 0.1556, 0.1482], ["O", 0.8254, 0.9975, 0.4291], ["O", 0.8463, 0.4401, 0.068], ["O", 0.5282, 0.3122, 0.3551], ["Al", 0.4179, 0.1776, 0.6504], ["O", 0.9904, 0.2019, 0.4318], ["Al", 0.3132, 0.2862, 0.9016], ["O", 0.4055, 0.0313, 0.5983], ["Al", 0.0391, 0.6242, 0.8089], ["O", 0.2703, 0.6009, 0.1433], ["O", 0.1779, 0.0364, 0.4131], ["O", 0.1682, 0.0515, 0.6364], ["Al", 0.6162, 0.7861, 0.522], ["O", 0.0198, 0.0253, 0.2342], ["Al", 0.977, 0.451, 0.1517], ["O", 0.1226, 0.2583, 0.6475], ["Al", 0.5313, 0.5285, 0.8711], ["Al", 0.0438, 0.1384, 0.9644], ["Al", 0.3927, 0.5134, 0.1998], ["Al", 0.2578, 0.0877, 0.2928], ["Ga", 0.3733, 0.874, 0.1316], ["Ga", 0.9942, 0.1931, 0.2403], ["Ga", 0.1093, 0.146, 0.523], ["Al", 0.4676, 0.7474, 0.3363], ["O", 0.8955, 0.8155, 0.2191], ["Al", 0.6897, 0.4555, 0.1261], ["Ga", 0.815, 0.4487, 0.9049], ["O", 0.8798, 0.9433, 0.8647], ["Al", 0.2442, 0.666, 0.288], ["O", 0.1993, 0.834, 0.5876], ["O", 0.6078, 0.0908, 0.3937], ["Al", 0.5066, 0.3043, 0.0562], ["O", 0.973, 0.6059, 0.1712], ["O", 0.7889, 0.0667, 0.6658], ["Ga", 0.8552, 0.62, 0.5275], ["O", 0.4799, 0.3875, 0.9098], ["Al", 0.283, 0.9448, 0.6696], ["Al", 0.1629, 0.6843, 0.0533], ["O", 0.7709, 0.7776, 0.5564], ["O", 0.5668, 0.1923, 0.6929], ["O", 0.5552, 0.6909, 0.635], ["O", 0.2487, 0.467, 0.5187], ["Al", 0.5529, 0.0712, 0.0182], ["Al", 0.9151, 0.0328, 0.7421], ["O", 0.4905, 0.7906, 0.1893], ["O", 0.9939, 0.6758, 0.5864], ["O", 0.7591, 0.309, 0.854], ["O", 0.9672, 0.4652, 0.5102], ["O", 0.1714, 0.204, 0.2352], ["O", 0.0509, 0.7833, 0.7858], ["O", 0.1582, 0.6052, 0.9174], ["Al", 0.4764, 0.7269, 0.7647], ["Ga", 0.7603, 0.1443, 0.3931], ["O", 0.5561, 0.6967, 0.8964], ["O", 0.9508, 0.9311, 0.6282], ["O", 0.6681, 0.5274, 0.9674], ["O", 0.6175, 0.7017, 0.3826], ["O", 0.9073, 0.5567, 0.8365], ["O", 0.8208, 0.1566, 0.2455], ["Ga", 0.635, 0.0453, 0.7141], ["O", 0.8655, 0.6479, 0.3685], ["Ga", 0.1052, 0.5529, 0.5287], ["Al", 0.5131, 0.172, 0.2991], ["Ga", 0.3324, 0.9068, 0.9022], ["O", 0.6286, 0.9458, 0.5801], ["Ga", 0.9252, 0.933, 0.3234], ["O", 0.5177, 0.4598, 0.1291], ["O", 0.3186, 0.3961, 0.2756], ["Al", 0.2533, 0.5493, 0.8093], ["O", 0.9562, 0.3562, 0.275], ["O", 0.7123, 0.0532, 0.0427], ["O", 0.2273, 0.9854, 0.8166], ["O", 0.0067, 0.7518, 0.0066], ["O", 0.7262, 0.5236, 0.5297], ["O", 0.3299, 0.1901, 0.7732], ["O", 0.2677, 0.3987, 0.8], ["Ga", 0.1866, 0.8745, 0.4296], ["O", 0.1289, 0.7671, 0.1948], ["Al", 0.0008, 0.7015, 0.3012], ["Al", 0.7469, 0.9368, 0.9419], ["Al", 0.7999, 0.9318, 0.568], ["Al", 0.5958, 0.5394, 0.6098], ["O", 0.3979, 0.0869, 0.3578], ["O", 0.767, 0.7936, 0.9978], ["O", 0.5994, 0.4687, 0.7437], ["Al", 0.9215, 0.3459, 0.4275], ["Al", 0.2273, 0.3303, 0.1628], ["O", 0.1115, 0.4043, 0.1022], ["Al", 0.4973, 0.0026, 0.4707], ["O", 0.5299, 0.1921, 0.9311], ["O", 0.1232, 0.6218, 0.3745], ["Al", 0.8801, 0.7196, 0.0994], ["O", 0.2995, 0.8023, 0.3421], ["O", 0.3971, 0.5974, 0.7989], ["O", 0.2624, 0.9832, 0.1792], ["Al", 0.1713, 0.1399, 0.7701], ["Ga", 0.1131, 0.9249, 0.1445], ["O", 0.3407, 0.3055, 0.0565], ["Al", 0.6611, 0.6819, 0.0084], ["O", 0.4438, 0.96, 0.0074], ["O", 0.9394, 0.1923, 0.0637], ["Ga", 0.6031, 0.3009, 0.8199], ["O", 0.1757, 0.2053, 0.9228], ["O", 0.2676, 0.8071, 0.015], ["Ga", 0.2425, 0.3615, 0.6412], ["O", 0.3876, 0.8487, 0.7574], ["Al", 0.7818, 0.1888, 0.0971], ["O", 0.0686, 0.9825, 0.9997], ["O", 0.4874, 0.8519, 0.4507], ["O", 0.6709, 0.3009, 0.094], ["Al", 0.6463, 0.4033, 0.4158], ["O", 0.7683, 0.2988, 0.4468], ["O", 0.1437, 0.5683, 0.7002], ["Al", 0.7271, 0.6281, 0.3042], ["Al", 0.0107, 0.8686, 0.9086], ["O", 0.6993, 0.4759, 0.2872], ["O", 0.7298, 0.6446, 0.1467], ["O", 0.0302, 0.8335, 0.4032], ["Ga", 0.3862, 0.3967, 0.4323], ["O", 0.3613, 0.2797, 0.5521], ["O", 0.6271, 0.9665, 0.851], ["O", 0.5201, 0.467, 0.4986], ["O", 0.3946, 0.6067, 0.3254], ["O", 0.0136, 0.1211, 0.8109], ["Al", 0.0484, 0.8115, 0.6317]]}, "structure_after_r2scan": {"lattice_angstrom": [[11.159, 0.294, 0.095], [0.294, 11.547, -0.213], [0.095, -0.213, 11.453]], "sites_fractional": [["O", 0.5099, 0.1623, 0.1484], ["O", 0.8368, 0.0035, 0.4349], ["O", 0.8433, 0.4434, 0.0663], ["O", 0.5298, 0.3162, 0.3592], ["Al", 0.4119, 0.1817, 0.6551], ["O", 0.9954, 0.2065, 0.4278], ["Al", 0.2971, 0.2748, 0.9051], ["O", 0.4031, 0.037, 0.5953], ["Al", 0.0386, 0.6117, 0.8134], ["O", 0.2645, 0.5884, 0.1408], ["O", 0.1818, 0.0389, 0.4134], ["O", 0.1595, 0.0527, 0.634], ["Al", 0.6128, 0.7911, 0.519], ["O", 0.0341, 0.0196, 0.2274], ["Al", 0.9719, 0.4462, 0.151], ["O", 0.1208, 0.2626, 0.654], ["Al", 0.5394, 0.5401, 0.8783], ["Al", 0.038, 0.1256, 0.9637], ["Al", 0.386, 0.5028, 0.2039], ["Al", 0.259, 0.0859, 0.2916], ["Ga", 0.3892, 0.8697, 0.1158], ["Ga", 0.9967, 0.187, 0.2366], ["Ga", 0.1107, 0.1528, 0.5254], ["Al", 0.4722, 0.7467, 0.3262], ["O", 0.8921, 0.8163, 0.2269], ["Al", 0.6854, 0.4496, 0.1245], ["Ga", 0.8062, 0.4593, 0.9048], ["O", 0.8794, 0.931, 0.8642], ["Al", 0.2478, 0.6746, 0.276], ["O", 0.2075, 0.8352, 0.5841], ["O", 0.6098, 0.0966, 0.3949], ["Al", 0.5078, 0.3076, 0.0518], ["O", 0.986, 0.6041, 0.1607], ["O", 0.7881, 0.0589, 0.6687], ["Ga", 0.8595, 0.6231, 0.5235], ["O", 0.4998, 0.3984, 0.9125], ["Al", 0.284, 0.9491, 0.6675], ["Al", 0.1215, 0.6438, 0.0737], ["O", 0.7733, 0.7777, 0.5483], ["O", 0.5641, 0.1939, 0.6954], ["O", 0.5521, 0.7022, 0.6323], ["O", 0.2461, 0.4667, 0.5162], ["Al", 0.5526, 0.0771, 0.0156], ["Al", 0.9139, 0.02, 0.7456], ["O", 0.5076, 0.7697, 0.1653], ["O", 0.008, 0.6704, 0.5777], ["O", 0.7626, 0.3194, 0.8477], ["O", 0.9704, 0.4654, 0.5], ["O", 0.1738, 0.2017, 0.2308], ["O", 0.0601, 0.7665, 0.787], ["O", 0.1504, 0.5945, 0.9278], ["Al", 0.4748, 0.7281, 0.7702], ["Ga", 0.7629, 0.1467, 0.4004], ["O", 0.5438, 0.7076, 0.9085], ["O", 0.9536, 0.9149, 0.633], ["O", 0.6586, 0.5438, 0.989], ["O", 0.6157, 0.697, 0.3843], ["O", 0.9014, 0.5584, 0.8369], ["O", 0.8217, 0.1483, 0.2503], ["Ga", 0.63, 0.0439, 0.7122], ["O", 0.8748, 0.6409, 0.3637], ["Ga", 0.1058, 0.5506, 0.4992], ["Al", 0.5142, 0.1778, 0.2991], ["Ga", 0.3303, 0.9181, 0.8997], ["O", 0.6282, 0.9479, 0.574], ["Ga", 0.9343, 0.9405, 0.3173], ["O", 0.5154, 0.4481, 0.1356], ["O", 0.3154, 0.3917, 0.2801], ["Al", 0.2597, 0.5415, 0.825], ["O", 0.9506, 0.3525, 0.2696], ["O", 0.7131, 0.052, 0.0411], ["O", 0.2182, 0.9879, 0.8128], ["O", 0.99, 0.748, 0.0077], ["O", 0.7287, 0.5313, 0.5205], ["O", 0.3238, 0.178, 0.7794], ["O", 0.2788, 0.3919, 0.8107], ["Ga", 0.1892, 0.8803, 0.4292], ["O", 0.1297, 0.7637, 0.1894], ["Al", 0.0009, 0.7084, 0.2975], ["Al", 0.7415, 0.9314, 0.9393], ["Al", 0.8052, 0.9285, 0.5642], ["Al", 0.5996, 0.5501, 0.6115], ["O", 0.3987, 0.0978, 0.3573], ["O", 0.7441, 0.8013, 0.0117], ["O", 0.6189, 0.5009, 0.7491], ["Al", 0.9201, 0.3471, 0.4221], ["Al", 0.2278, 0.3267, 0.1659], ["O", 0.1126, 0.4026, 0.1025], ["Al", 0.4983, 0.011, 0.4653], ["O", 0.53, 0.1949, 0.9301], ["O", 0.1284, 0.6243, 0.3599], ["Al", 0.8624, 0.7301, 0.102], ["O", 0.3051, 0.8053, 0.3327], ["O", 0.396, 0.6011, 0.8015], ["O", 0.277, 0.9775, 0.1823], ["Al", 0.1608, 0.1411, 0.7685], ["Ga", 0.1361, 0.9137, 0.129], ["O", 0.34, 0.3048, 0.0514], ["Al", 0.6281, 0.7022, 0.0434], ["O", 0.4494, 0.9662, 0.004], ["O", 0.938, 0.186, 0.0691], ["Ga", 0.6067, 0.2974, 0.8244], ["O", 0.162, 0.2024, 0.9256], ["O", 0.27, 0.824, 0.0123], ["Ga", 0.223, 0.381, 0.6519], ["O", 0.3912, 0.8564, 0.7553], ["Al", 0.7808, 0.1788, 0.1041], ["O", 0.0675, 0.9731, 0.9955], ["O", 0.4933, 0.8638, 0.4311], ["O", 0.6763, 0.2967, 0.0904], ["Al", 0.646, 0.41, 0.4153], ["O", 0.7678, 0.3029, 0.4471], ["O", 0.1482, 0.542, 0.7126], ["Al", 0.7321, 0.6221, 0.3074], ["Al", 0.0123, 0.8555, 0.9102], ["O", 0.699, 0.475, 0.2843], ["O", 0.7329, 0.6572, 0.1595], ["O", 0.0353, 0.8368, 0.3989], ["Ga", 0.3883, 0.3917, 0.4426], ["O", 0.3572, 0.2876, 0.5649], ["O", 0.6252, 0.9715, 0.8478], ["O", 0.5192, 0.471, 0.5077], ["O", 0.3991, 0.611, 0.314], ["O", 0.0023, 0.1167, 0.8131], ["Al", 0.0607, 0.7997, 0.636]]}, "run_times": ["r²SCAN and HSE06 on the channel's crystal in our DFT code (8 atoms): 8 s on 16 vCPUs (Intel Xeon).", "melt and quench of the insulator on the channel with PET-MAD, 10 runs (295 atoms): 1,167 to 4,394 s each on 16 vCPUs (AMD EPYC).", "r²SCAN relaxation of the stack in our DFT code, 10 runs (391 atoms): 156 to 462 s each on 16 vCPUs (AMD EPYC, Intel Xeon).", "melt, quench and vibrations of the glass with PET-MAD, on its energy's gradient, 6 runs (125 atoms): 5,572 to 5,765 s each on 4 vCPUs (AMD EPYC).", "r²SCAN relaxation of the glass in our DFT code, 6 runs (125 atoms): 160 to 303 s each on 16 vCPUs (AMD EPYC, Intel Xeon).", "levels of the glass in our DFT code, once with HSE06 and twice with dielectric-dependent PBE0, 6 runs (125 atoms): 225 to 389 s each on 16 vCPUs (AMD EPYC, Intel Xeon)."]}